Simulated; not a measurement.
{"formula": "Pb3(BO3)2", "space_group": "C2/m", "property": "spin–orbit splittings at the band edges", "method": {"name": "r²SCAN with spin–orbit coupling", "program": "dft", "known_error": "In our tests on 11 semiconductors with no atom heavier than tellurium, r²SCAN's split-off energies were typically 5% under the measured ones (in Carrier and Wei, arXiv:cond-mat/0403409), while its gaps are usually too narrow, and its spin splittings have had only one test against measurement (Sakano et al., arXiv:1205.3005)."}, "notes": ["The bands, and so the gap, were made self-consistent with spin–orbit coupling, with no atom moved.", "The crystal has an inversion, which with time reversal keeps every level twofold, so no band's spins are split.", "Coordinates of k are in the reciprocal axes of the conventional cell.", "The remaining notes are on the crystal's structure and ground state.", "The gap in r²SCAN+rVV10 is typically 20 to 30% too narrow, by our tests.", "With spin–orbit coupling a gap in r²SCAN+rVV10 is usually too narrow, so it needn't be nearer the real one than the gap without."], "values": {"r²SCAN_gap_without_the_coupling_eV": 3.12, "r²SCAN_gap_with_the_coupling_eV": 2.93, "valence_top_at": "near k = (0, 0.75, 0.5)", "conduction_bottom_at": "near k = (0.44, 0.42, 0.27)", "valence_spin_splitting_meV": 0, "valence_spin_splitting_coefficient_α_eV_Å": 0, "conduction_spin_splitting_meV": 0, "conduction_spin_splitting_coefficient_α_eV_Å": 0}, "structure": {"cell": {"a": 6.275, "b": 5.405, "c": 9.612, "beta": 93.6}, "sites": [["Pb", "2a", 0, 0, 0], ["Pb", "4i", 0.2275, 0, 0.3556], ["B", "4i", 0.3186, 0, 0.7701], ["O", "4i", 0.413, 0, 0.6433], ["O", "8j", 0.2391, 0.2795, 0.1709]], "relaxed_in": "r²SCAN+rVV10", "starting_structure": "a calculated one from the Alexandria database"}, "ground_state": {"method": "r²SCAN+rVV10", "program": "dft", "energy_above_hull_meV_per_atom": 27, "magnetic_order": "none"}, "notes_on_the_results": {"notes": ["Without the coupling, neither edge is a threefold level that lies clear of the other bands, so no split-off energy is given."]}, "run_times": {"this_property": ["r²SCAN single point, 2 runs (11 atoms): 5 s (64 k-points) and 8 s (240 k-points) on 4 vCPUs.", "r²SCAN single point with band energies (11 atoms, 64 k-points, bands at 135 k-points): 7 s on 16 vCPUs (AMD EPYC).", "r²SCAN single point with band energies, 2 runs (11 atoms, 64 k-points, bands at 45 k-points): 6 to 10 s each on 4 vCPUs.", "r²SCAN+SOC single point with band energies (11 atoms, 64 k-points, with a search for the band edges over many further k-points): 7 s on 16 vCPUs (AMD EPYC).", "Together these used 5.7 vCPU-minutes."]}}